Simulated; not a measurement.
{"fragment": "CH3CH(CH3)O", "formula": "C3H7O", "face": "W(110)", "about": "Part of a network of reactions for the thermal atomic layer deposition of W on itself. The slab was cut from the crystal at rev-vdW-DF2's lattice (a = 3.172 Å), and is 6.7 Å thick, with its lowest 50% of atoms held. In rev-vdW-DF2's tests of this slab with Cl, CO and an adatom, a finer k-mesh than the energies' moved an energy of adsorption by up to 0.04 eV (2.1%), a wider cell (where the site was the same) by 0.010 eV (0.5%), and more held layers by 0.02 eV (0.8%), where the percentages are of those energies' mean size.", "method": "Plane-wave PAW DFT. rev-vdW-DF2 made the structures and vibrations, from starts that learned potentials proposed, and r²SCAN+rVV10, optB88-vdW and RPBE are single points on those structures. optB88-vdW is close kin to rev-vdW-DF2, so their agreement shows little, and RPBE has no dispersion, so it binds large fragments too weakly. A star marks what is adsorbed. Each fragment is alone in its cell on a clean face, where a film that grows is crowded and rough. Energies are electronic, with no zero-point energy unless they say so. The slab is W64, with its lowest 32 atoms held, in a cell of 1.14 nm² by 25 Å, with a dipole correction. Its k-mesh is 3×3 for structures and 3×3 for energies, which are extrapolated from a Gaussian smearing of 0.2 eV. Each energy had a search for lower electronic states. rev-vdW-DF2's also tested for a magnet, and the other methods have spin only where it found one. Free molecules and solids were relaxed in rev-vdW-DF2 too, in cells and meshes of their own, and each method has one cutoff for them and the slab. Atoms count as bonded within 1.22 times the sum of their covalent radii plus 0.1 Å, and hollows of different stacking aren't told apart. Wavenumbers are with the slab held still, so by the reduced mass the stretch of a bond to one of its atoms is too low, by up to about half where that atom is much the lighter.", "search": "The learned potential PET-MAD relaxed 112 starts, which were made by docking it at random sites. It then tried 64 changes to the lowest. Another learned potential relaxed 144 more starts. DFT relaxed 5 of the proposed structures.", "known_errors": ["Against 9 binding energies of H, O and small molecules on Ru, Rh and Ir, derived from measurements, the mean absolute error was 0.33 eV (29% of the mean size) in rev-vdW-DF2, 0.49 (43%) in r²SCAN+rVV10, 0.33 (29%) in optB88-vdW and 0.29 (25%) in RPBE. In rev-vdW-DF2, all of them were too strong. RPBE's error is mostly that of NH₃ and two alkanes, which it binds too weakly or not at all. In rev-vdW-DF2, 7 differences between them of over 0.2 eV (0.61 on average) were 25% off, and 100% had the right sign. So rev-vdW-DF2 missed our pass mark (0.2 eV and 25%, with differences under 50% off and 85% right in sign). Trends between faces are barely tested. No measured case had a halogen, a precursor or a large ligand, or was on Mo or a compound.", "A random 75 early fragments were searched again, about three times as hard and from another seed. In rev-vdW-DF2 that found a state over 0.1 eV lower (3% of a mean formation energy) in 6 of them, by at most 0.8 eV. The larger ones among them had had about 50 to 65 starts on PET-MAD, where later ones have 112."], "first_starts_that_became_something_else_on_PET-MAD": {"CH3CHO* + CH3*": 4, "CH3C(CH3)O* + H*": 2}, "formation_energy_eV": {"reaction": "3 CH4(g) + H2O(g) → CH3CH(CH3)O* + 3.5 H2(g)", "rev-vdW-DF2": 0.3, "r²SCAN+rVV10": 0.32, "optB88-vdW": 0.2, "RPBE": 1.77, "range": "1.57 eV, 242% of their mean size (0.12 eV without RPBE)", "signs": "agree"}, "in_rev-vdW-DF2": {"bonded": "O to 3 W", "bonds_to_the_slab_Å": {"O11–W(s)": [2.13, 2.24, 2.24]}, "own_bonds_Å": {"C1–C5": 1.51, "C5–C7": 1.51, "C5–O11": 1.49}, "bader_charge_e": -0.64, "bader_charges_e": {"C1": 0.01, "C5": 0.39, "C7": 0.01, "O11": -1.14}, "work_function_eV": {"clean": 5.02, "with_it": 4.26}, "d_band_centre_of_the_bonded_atoms_when_clean_eV": 0.0, "largest_move_of_a_slab_atom_Å": 0.09, "wavenumbers_cm-1": "36 56 77 189 216 222 235 293 391 473 520 748 870 908 915 1063 1126 1152 1294 1319 1351 1364 1419 1420 1432 1445 2922 2929 2937 2991 2999 3011 3016", "poses_and_their_eV_above_it_on_the_structures_mesh": [["O to 3 W", 0.0], ["O to 1 W", 0.48]], "structure_Å": "C1 0.00 0.00 3.45; H2 0.97 0.46 3.20; H3 -0.10 -0.02 4.55; H4 -0.80 0.63 3.04; C5 -0.07 -1.41 2.92; H6 -1.06 -1.85 3.11; C7 1.03 -2.32 3.44; H8 0.95 -3.33 3.01; H9 0.95 -2.40 4.53; H10 2.02 -1.91 3.19; O11 0.01 -1.38 1.43; W(s) -0.28 -3.10 0.04; W(s) -1.28 -0.45 0.02; W(s) 1.55 -0.51 0.04"}, "run_times": ["a search for a fragment's poses with the learned potential PET-MAD (75 atoms): 425 s on 16 vCPUs (Intel Xeon).", "relaxations with a learned potential, and not DFT (75 atoms): 33 s on one shared H100.", "rev-vdW-DF2 relaxation of a slab, 6 runs (64 to 75 atoms): 78 to 1,418 s each on 16 vCPUs (AMD EPYC, Intel Xeon).", "rev-vdW-DF2 single point on a slab, with a search for lower electronic states, 3 runs (64 to 75 atoms): 122 to 531 s each on 16 vCPUs (AMD EPYC, Intel Xeon).", "r²SCAN+rVV10 single point on a slab, with a search for lower electronic states, 2 runs (64 to 75 atoms): 151 to 197 s each on 16 vCPUs (AMD EPYC).", "optB88-vdW single point on a slab, with a search for lower electronic states, 2 runs (64 to 75 atoms): 45 to 87 s each on 16 vCPUs (AMD EPYC).", "RPBE single point on a slab, with a search for lower electronic states, 2 runs (64 to 75 atoms): 29 to 71 s each on 16 vCPUs (AMD EPYC, Intel Xeon).", "rev-vdW-DF2 force constants of an adsorbate by finite differences in the DFT code, 2 runs (75 atoms): 825 to 3,980 s each on 16 vCPUs (AMD EPYC, Intel Xeon)."]}